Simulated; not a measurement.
{"formula": "MnFe7(PO4)8", "space_group": "Pm", "property": "Bader charges", "method": {"name": "r²SCAN+U (U = 1.7 eV on Mn and 2.5 eV on Fe), with Bader's analysis of the density", "program": "our DFT code", "known_error": "In our tests on over 100 crystals, our DFT code's and VASP's mean charges of an element differed by 0.01 e in the median, and by about 0.3 e at most, in perchlorates, where our DFT code's match a calculation with all the electrons."}, "notes": ["Sites are numbered by element in the order of the structure's list, and are given only where an element's atoms differ by 0.05 e or more.", "A Bader charge is not an oxidation state: in a salt it's usually smaller, and in an alloy it also counts how the atoms share the space.", "Our own script averages the atoms' charges, and gives any maximum of the density on a bond between two like atoms of a non-metal or metalloid to those atoms.", "The remaining notes are on the crystal's structure and ground state.", "In our tests on oxides, the gap in r²SCAN with a U missed measured ones by 0.5 eV on average, and was about as often too wide as too narrow.", "r²SCAN+U can choose the wrong magnetic order, or give one to a crystal that really has none."], "caution": "The crystal's structure or ground state is in some doubt; see the notes after the results.", "values": {"mean_charges_e": {"Mn": 1.94, "Fe": 2.03, "P": 3.88, "O": -1.47}, "charges_of_unlike_sites_e": {"O1": -1.49, "O2": -1.42, "O3": -1.47, "O4": -1.45, "O5": -1.48, "O6": -1.48, "O7": -1.48, "O8": -1.48, "O9": -1.48, "O10": -1.47, "O11": -1.46, "O12": -1.47, "O13": -1.47, "O14": -1.48, "O15": -1.48, "O16": -1.48, "O17": -1.47, "O18": -1.49, "O19": -1.47, "O20": -1.47}, "mean_basin_volumes_Å3": {"Mn": 8.4, "Fe": 7.9, "P": 2.7, "O": 14.5}}, "structure": {"cell": {"a": 4.804, "b": 11.655, "c": 9.825, "beta": 90.26}, "sites": [["Mn", "1a", 0.0163, 0, -0.0012], ["Fe", "1a", 0.4, 0, 0.507], ["Fe", "1b", 0.3979, 0.5, 0.5079], ["Fe", "1b", 0.9909, 0.5, 0.0088], ["Fe", "2c", 0.494, 0.2501, 0.0575], ["Fe", "2c", 0.8993, 0.2508, 0.5561], ["P", "1a", 0.5429, 0, 0.1827], ["P", "1a", 0.8509, 0, 0.6882], ["P", "1b", 0.5446, 0.5, 0.189], ["P", "1b", 0.8463, 0.5, 0.6879], ["P", "2c", 0.0434, 0.2521, 0.876], ["P", "2c", 0.3447, 0.2497, 0.3761], ["O", "1a", 0.1615, 0, 0.6646], ["O", "1a", 0.2266, 0, 0.1579], ["O", "1a", 0.5925, 0, 0.3354], ["O", "1a", 0.79, 0, 0.8405], ["O", "1b", 0.1567, 0.5, 0.6632], ["O", "1b", 0.2336, 0.5, 0.1645], ["O", "1b", 0.607, 0.5, 0.3402], ["O", "1b", 0.7848, 0.5, 0.8389], ["O", "2c", 0.1056, 0.2519, 0.725], ["O", "2c", 0.1914, 0.3537, 0.9513], ["O", "2c", 0.1939, 0.1497, 0.9492], ["O", "2c", 0.1984, 0.1476, 0.4514], ["O", "2c", 0.1987, 0.3521, 0.4509], ["O", "2c", 0.2815, 0.2502, 0.2251], ["O", "2c", 0.6855, 0.1035, 0.1118], ["O", "2c", 0.6557, 0.2494, 0.4011], ["O", "2c", 0.6916, 0.3978, 0.1145], ["O", "2c", 0.7333, 0.2514, 0.9006], ["O", "2c", 0.6986, 0.3978, 0.6131], ["O", "2c", 0.7018, 0.102, 0.6142]], "relaxed_in": "r²SCAN+U (U = 1.7 eV on Mn and 2.5 eV on Fe)", "starting_structure": "a calculated one from the Materials Project"}, "ground_state": {"method": "r²SCAN+U", "program": "our DFT code", "energy_above_hull_meV_per_atom": 5, "magnetic_order": "ferrimagnetic", "kind_of_order_is_decided_in_this_method": false}, "notes_on_the_results": {"notes": ["The remaining notes are on the crystal's structure and ground state.", "The magnetic order is undecided, since the lowest states are too close to rank with confidence."]}, "run_times": {"this_property": ["Our DFT code, r²SCAN+U single point with Bader charges (48 atoms, 64 k-points, spin-polarised): 2.8 min on 16 vCPUs (AMD EPYC)."]}}